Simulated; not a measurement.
{"formula": "Ca8Cr3N8", "space_group": "C2/m", "property": "magnetic moments under pressure", "method": {"name": "r²SCAN, from cells of slightly less and more volume with the shape and atoms relaxed, at 0 K", "program": "dft", "known_error": "In our tests of r²SCAN on three strongly magnetic metals, the net moment's fall with pressure was within 12% of the measured one in two of them, but three times too small in YFe₂, and in 29 crystals whose d ln m/d ln V was 1 or more, another meta-GGA found no magnetic order in half, and typically differed by a factor of two in the rest."}, "notes": ["The remaining notes are on the crystal's structure and ground state.", "r²SCAN can give a metal moments that are too large, or that the real one lacks, and can choose the wrong order.", "r²SCAN puts the magnetic metals Cr, Fe and Co too low in energy beside many of their compounds, so this crystal's energy above the hull may be too high."], "caution": "The crystal's structure or ground state is in some doubt; see the notes after the results.", "values": {"log_moment_slope_with_log_volume": 1.12, "hydrostatic_bulk_modulus_GPa": 79.7}, "structure": {"cell": {"a": 17.868, "b": 4.975, "c": 7.206, "beta": 106.92}, "sites": [["Ca", "4i", 0.0957, 0, 0.4576], ["Ca", "4i", 0.1672, 0, 0.9672], ["Ca", "4i", 0.3055, 0, 0.7011], ["Ca", "4i", 0.4706, 0, 0.2395], ["Cr", "2a", 0, 0, 0], ["Cr", "4i", 0.3114, 0, 0.2956], ["N", "4i", 0.0278, 0, 0.7824], ["N", "4i", 0.2198, 0, 0.3286], ["N", "4i", 0.3206, 0, 0.0666], ["N", "4i", 0.3962, 0, 0.4937]], "relaxed_in": "r²SCAN", "starting_structure": "a calculated one from the Alexandria database"}, "ground_state": {"method": "r²SCAN", "program": "dft", "energy_above_hull_meV_per_atom": 57, "magnetic_order": "ferrimagnetic"}, "notes_on_the_results": {"notes": ["With 2% less and more volume (steps of 0.02 in ln V), and the shape and atoms relaxed, in the same magnetic order, the pressure changes by +1.67 and −1.51 GPa, which is a bulk modulus of 79.7 GPa. Each 1% of volume changes a by 0.41%, b by 0.25% and c by 0.39%, and the angles too.", "The integral of the spin density's size, which is 0.19 μB per atom, changes by −2.20% when squeezed and by +2.28% when stretched, so d ln m/d ln V is 1.12.", "The remaining notes are on the crystal's structure and ground state.", "Without a U, r²SCAN may turn an insulating nitride with moments into a metal: in our tests HSE06 opened a gap of over 0.3 eV in 12 of 40 such metals."]}, "run_times": {"this_property": ["r²SCAN relaxation in a fixed cell, 9 runs (19 atoms, 336 k-points, spin-polarised): from 2.2 min (3 steps) to 6.2 min (7 steps) on 16 vCPUs (Intel Xeon), summing to 32 min."]}}